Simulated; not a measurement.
{"formula": "C15H8BrCl2FO", "space_group": "Pc", "property": "refractive index and optical absorption", "method": {"name": "r²SCAN+rVV10 by independent particles, moved to HSE06's gap, without excitons, local fields, phonons or spin–orbit coupling", "program": "dft", "known_error": "In our tests on three crystals of molecules or rare-gas atoms the refractive index was 6 to 9% too high, partly because their relaxed cells are denser than the measured ones."}, "notes": ["Local fields, which are strong in a molecule or a molecular ion, would lower the index most along its bonds, and can halve the birefringence, though they hardly changed a carbonate's.", "The onsets rest on HSE06's gap, which is too narrow in such crystals, and leave out excitons, which lower a real edge and so take back much of that error, or reverse it. In our two tests, that gap lay 0.3 and 0.4 eV above the measured edge of absorption.", "Coordinates of k are in the reciprocal axes of the conventional cell.", "The remaining notes are on the crystal's structure and ground state.", "In a crystal of molecules, the gap in r²SCAN+rVV10 was typically 35 to 45% narrower than by G₀W₀ in our tests."], "values": {"refractive_index_at_long_wavelengths": 1.86, "electronic_permittivity": 3.46, "refractive_index_at_589_nm": 1.96, "refractive_index_at_589_nm_by_polarisation": {"at 39° from c": 1.81, "along b": 1.9, "at 34° from a": 2.14}, "birefringence_at_long_wavelengths": 0.205, "birefringence_at_589_nm": 0.322, "abbe_number": 9.8, "onset_of_direct_absorption_at_1_per_μm_eV": 3.33, "onset_above_band_gap_eV": 0.03, "onset_of_direct_absorption_at_10_per_μm_eV": 3.36, "direct_absorption_at_589_nm_per_μm": 0, "efficiency_of_an_ideal_solar_cell_0.5_μm_thick_by_direct_absorption_percent": 2.1}, "structure": {"cell": {"a": 6.586, "b": 14.245, "c": 7.399, "beta": 95.31}, "sites": [["C", "2a", 0, 0.0061, 0], ["C", "2a", 0.0916, 0.1846, 0.5496], ["C", "2a", 0.1226, 0.2867, 0.5952], ["C", "2a", 0.1898, 0.0206, 0.5812], ["C", "2a", 0.234, 0.1153, 0.6049], ["C", "2a", 0.2907, 0.3367, 0.5201], ["C", "2a", 0.3766, 0.3035, 0.3742], ["C", "2a", 0.5465, 0.3051, 0.0959], ["C", "2a", 0.5412, 0.3374, 0.2752], ["C", "2a", 0.7037, 0.3304, 0.994], ["C", "2a", 0.7006, 0.3952, 0.3501], ["C", "2a", 0.8626, 0.3862, 0.071], ["C", "2a", 0.8601, 0.4183, 0.2485], ["C", "2a", 0.8586, 0.0629, 0.4427], ["C", "2a", 0.9022, 0.1569, 0.468], ["H", "2a", 0.3009, 0.0321, 0.1283], ["H", "2a", 0.3057, 0.2392, 0.319], ["H", "2a", 0.4241, 0.2604, 0.0373], ["H", "2a", 0.7059, 0.3065, 0.8554], ["H", "2a", 0.7032, 0.4195, 0.4886], ["H", "2a", 0.7875, 0.2088, 0.4254], ["H", "2a", 0.988, 0.4038, 0.9921], ["H", "2a", 0.9835, 0.462, 0.3076], ["O", "2a", 1.007, 0.3241, 0.6927], ["Br", "2a", 0.3564, 0.4527, 0.6342], ["Cl", "2a", 0.4659, 0.1445, 0.7207], ["Cl", "2a", 0.9386, 0.123, 0.9752], ["F", "2a", 0.6762, 0.0379, 0.363]], "relaxed_in": "r²SCAN+rVV10", "starting_structure": "a measured one from the Crystallography Open Database"}, "ground_state": {"method": "r²SCAN+rVV10", "program": "dft", "energy_above_hull_meV_per_atom": 278, "magnetic_order": "none"}, "notes_on_the_results": {"notes": ["Every transition is moved up by 0.73 eV, which makes the least direct gap 3.33 eV, as in HSE06. The band gap in HSE06 is 3.30 eV, and without phonons nothing is absorbed between the two.", "The transition across r²SCAN+rVV10's least direct gap, at a point near k = (0.12, 0, 0.19), is weak: its Kane energy 2|p|²/m is 0.02 eV, as a mean over polarisations. The first transition at that point whose mean Kane energy is 1 eV or more lies 0.09 eV higher. But absorption is strong just above that gap, so the transition across the least direct gap doesn't describe the edge.", "Some polarisation reaches 1 per μm at 3.33 eV, and at 3.44 eV all of them do, a spread of 0.11 eV. The first polarisation lies at 40° from a and the last at 47° from c, 89° apart.", "Up to 10 eV, the mean ε₂, smoothed by 0.1 eV, has 5 peaks, of which the lowest in energy and the most prominent are 5.7 at 3.5 eV, 2.7 at 5.0 eV, 3.3 at 5.4 eV and 3.8 at 6.0 eV.", "The remaining notes are on the crystal's structure and ground state.", "Its volume ends 5% smaller than in the measured structure from which it began. The calculation leaves out thermal and zero-point expansion."]}, "run_times": {"this_property": ["HSE06 single point with band energies (56 atoms, 18 k-points, bands at 8 k-points): 63 s on 32 vCPUs (Intel Xeon).", "r²SCAN+rVV10 single point with independent-particle optics (56 atoms, 24 k-points, 12-point k-mesh for the optics, 256 bands, k·p interpolation between the k-points): 1.8 min on 16 vCPUs (Intel Xeon).", "r²SCAN+rVV10 single point with independent-particle optics (56 atoms, 24 k-points, 1 k-point for the optics, 84 empty bands): 69 s on 16 vCPUs (Intel Xeon).", "Together these used 81 vCPU-minutes."]}}